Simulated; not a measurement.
{"formula": "ScNbSi2O8", "space_group": "I-4m2", "property": "band gap under pressure", "method": {"name": "r²SCAN, from cells of slightly less and more volume with the shape and atoms relaxed, at 0 K", "program": "dft", "known_error": "In our tests of r²SCAN on nine mostly stiff crystals without moments, the gap's dE/d ln V was on average 1.0 eV from the measured one and its dE/dP 7 meV per GPa, though a soft crystal's error per GPa can be many times that."}, "notes": ["The remaining notes are on the crystal's structure and ground state.", "In a wide-gap oxide of Ti, V, Nb, Ta, Mo or W, the gap in r²SCAN is typically 0 to 15% below the measured edge of absorption, by our tests."], "structure": {"cell": {"a": 6.491, "c": 5.913}, "sites": [["Sc", "2a", 0, 0, 0], ["Nb", "2c", 0, 0.5, 0.25], ["Si", "2b", 0, 0, 0.5], ["Si", "2d", 0, 0.5, 0.75], ["O", "8i", 0.1924, 0, 0.6754], ["O", "8i", 0.3184, 0, 0.0621]], "relaxed_in": "r²SCAN", "starting_structure": "a calculated one from the Alexandria database"}, "values": {"gap_slope_with_pressure_meV_per_GPa": 21.3, "gap_slope_with_log_volume_eV": -4.86, "least_direct_gap_slope_with_log_volume_eV": -5.67, "hydrostatic_bulk_modulus_GPa": 228}, "ground_state": {"method": "r²SCAN", "program": "dft", "energy_above_hull_meV_per_atom": 44, "band_gap_eV": 3.35, "magnetic_order": "none"}, "notes_on_the_results": {"notes": ["With 2% less and more volume (steps of 0.02 in ln V), and the shape and atoms relaxed, the pressure changes by +4.79 and −4.33 GPa, which is a bulk modulus of 228 GPa. Each 1% of volume changes a by 0.39% and c by 0.21%.", "The r²SCAN gap changes by +97 meV when squeezed and by −97 meV when stretched, so dE/d ln V is −4.86 eV and dE/dP is 21.3 meV per GPa.", "The least direct gap changes by +114 meV when squeezed and by −113 meV when stretched, so its dE/d ln V is −5.67 eV and its dE/dP is 24.9 meV per GPa."]}, "run_times": {"this_property": ["r²SCAN relaxation in a fixed cell, 5 runs (12 atoms, 7×7×7 k-mesh): from 8 s (1 step) to 13 s (3 steps) on 16 vCPUs (AMD EPYC), summing to 54 s.", "r²SCAN single point with band energies, 3 runs (12 atoms, 72 k-points, bands at 37 k-points): 8 s each on 4 vCPUs (AMD EPYC), summing to 24 s.", "Together these used 16 vCPU-minutes."]}}